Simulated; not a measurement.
{"formula": "CoN", "space_group": "F-43m", "property": "thermal expansion", "method": {"name": "the quasi-harmonic approximation to first order (Grüneisen's relation), by finite displacements in r²SCAN", "program": "The DFT code for the forces and stresses, with our own scripts for the phonons and their sums", "known_error": "In our test of r²SCAN on 24 metals, mostly elements, which left out unsettled results, the mean coefficient near 300 K was typically 10% from the measured one, and nine in ten were within 27%."}, "notes": ["Wavevectors q are in the reciprocal axes of the conventional cell.", "The remaining notes are on the crystal's structure and ground state.", "r²SCAN can give a metal moments that are too large, or that the real one lacks, and can choose the wrong order.", "r²SCAN puts the magnetic metals Cr, Fe and Co too low in energy beside many of their compounds, so this crystal's energy above the hull may be too high."], "caution": "The crystal's structure or ground state is in some doubt; see the notes after the results.", "structure": {"cell": {"a": 4.252}, "sites": [["Co", "4a", 0, 0, 0], ["N", "4c", 0.25, 0.25, 0.25]], "relaxed_in": "r²SCAN", "starting_structure": "a calculated one from the Materials Project"}, "values": {"mean_linear_expansion_at_300_K_1e-6_per_K": null}, "ground_state": {"method": "r²SCAN", "program": "dft", "energy_above_hull_meV_per_atom": 119, "magnetic_order": "antiferromagnetic"}, "notes_on_the_results": {"notes": ["The expansion isn't settled, since its modes vary too much over the zone: a set of wavevectors and a finer one give mean linear coefficients of −1.6 and −1.0 × 10⁻⁶/K. The numbers that follow may be far off, and aren't counted as results. The phonons are frozen waves at 11 special wavevectors, in supercells of up to 16 atoms, with the crystal pulled and pushed by up to 0.8%. As a check, a set that samples the zone more coarsely (6 special wavevectors, in supercells of up to 12 atoms) gives a mean coefficient of −1.6 × 10⁻⁶/K and a mean Grüneisen parameter of −0.27, both at 300 K. Both sets were chosen by the learned potential PET-MAD, which gives 2.3 × 10⁻⁶/K for the mean coefficient at 300 K, on a structure that the potential relaxed and DFT didn't.", "At 300 K the mean linear coefficient is −1.0 × 10⁻⁶/K. The mean coefficient is −3.8 at 100 K, −2.6 at 200 K, −0.1 at 400 K, 0.4 at 500 K, 1.0 at 700 K, 1.3 at 1000 K and 1.5 at 1300 K, and averages 0.7 from 300 to 1000 K. The modes and the stiffness are kept as at 0 K, so above 300 K a real crystal's coefficient usually rises further than these do.", "At 300 K the coefficient is the mean Grüneisen parameter, −0.18, times the heat capacity, 3.30 J/(K cm³), over three times the bulk modulus, 187.8 GPa by Reuss's bound, all at the volume that zero-point motion gives at 0 K. The first two multiply to the thermal pressure coefficient, by which the pressure rises at fixed volume: −0.59 MPa/K. The full quasi-harmonic approximation, which lets the crystal soften as it swells and here, as a simplification, takes each frequency as a straight line in the strain, gives −1.1 × 10⁻⁶/K, which is no surer.", "The lower half of the modes, at 169 cm⁻¹ on average and with 88% of their kinetic energy on Co, have a Grüneisen parameter of −1.30, and add −4.7 × 10⁻⁶/K to the mean coefficient. For the upper half (559 cm⁻¹, 88% on N) those are 1.66 and 3.6. In the coarser set of wavevectors the parameters differ from these by up to 0.14, and the frequencies by up to 1%.", "Modes with a negative Grüneisen parameter, which stiffen as the crystal swells, take 5.5 × 10⁻⁶/K from the mean coefficient, which is more than the rest adds. They lie at 127 cm⁻¹ on average, with 84% of their kinetic energy on Co.", "Zero-point motion changes the static crystal's volume by +0.64%, and warming to 300 K by a further −0.21%, which makes 9.65 Å³ per atom. That takes the bulk modulus from the static crystal's 193.6 GPa to 189.7. The heat capacity at 300 K is 19.2 J/(K·mol of atoms) at constant volume, and 19.2 at constant pressure. Of each, 0.4 is the electrons'.", "The calculated modes' frequencies follow, in cm⁻¹ at the volume of 0 K, with each one's Grüneisen parameter under an even pressure in brackets. At q = (1/4, 0, 0), which stands for 3.1% of the zone: 2 × 63 (−0.30), 115 (1.60), 2 × 591 (1.97), 599 (1.55). At q = (3/4, 0, 0), which stands for 3.1% of the zone: 2 × 140 (−1.73), 273 (0.63), 2 × 560 (1.53), 571 (1.49). At q = (1/4, 1/4, 0), which stands for 6.2% of the zone: 64 (0.07), 87 (−0.34), 172 (1.33), 571 (1.96), 584 (1.88), 626 (1.50). At q = (1/2, 1/4, 1/4), which stands for 12.5% of the zone: 121 (−1.46), 125 (−0.67), 241 (0.59), 543 (1.65), 573 (1.76), 583 (1.24). At q = (1, 1/4, 1/4), which stands for 6.2% of the zone: 152 (−4.28), 157 (−1.32), 285 (0.71), 520 (1.93), 550 (1.56), 600 (1.35). At q = (1/2, 1/2, 1/4), which stands for 12.5% of the zone: 130 (−2.60), 136 (−0.43), 258 (0.23), 542 (1.53), 565 (1.75), 590 (1.39). At q = (1/2, 1/4, 0), which stands for 12.5% of the zone: 106 (−0.83), 122 (−1.11), 230 (1.17), 555 (2.14), 566 (1.70), 602 (1.40). At q = (3/4, 1/2, 0), which stands for 12.5% of the zone: 120 (−5.94), 175 (−0.87), 277 (0.85), 500 (1.88), 539 (1.90), 595 (1.27). At q = (3/4, 1/2, 1/4), which stands for 12.5% of the zone: 106 (−6.45), 150 (−1.08), 269 (0.45), 512 (1.62), 545 (1.98), 585 (1.34). At q = (3/4, 1/4, 0), which stands for 12.5% of the zone: 126 (−4.57), 160 (−1.49), 259 (0.75), 522 (1.53), 531 (2.03), 582 (1.30). At q = (1, 1/4, 0), which stands for 6.2% of the zone: 122 (−6.84), 160 (−1.87), 272 (0.58), 465 (1.84), 541 (1.99), 563 (1.33).", "In DFT the crystal has no imaginary mode at the wavevectors that were calculated for these numbers, near the volume that zero-point motion gives it. The electrons are smeared by 0.25 eV, which can hide an instability that comes from states near the Fermi level. The crystal is stable throughout the zone in the learned potential PET-MAD, on a structure that the potential relaxed and DFT didn't. But in the learned potentials PET-OMAD and PET-OMat, which relax the structure in place of DFT, the crystal has imaginary modes of 136i and 140i cm⁻¹ at rest or under a slight strain. None of the distortions that DFT tried, which a separate search in learned potentials chose and which were frozen in with nothing relaxed, lowers its energy by as much as 0.3 meV per atom. If it has a very soft mode after all, so few wavevectors miss what that adds. Left out are defects, melting and other changes of phase, and any anharmonicity beyond the modes' shift with strain. The spins are held in their order of 0 K at every temperature, so the change of volume as that order is lost, as in Invar, is left out too, as is their heat capacity. The wavevectors were chosen without spins, as the moments are small.", "A separate calculation of its harmonic spectrum, by frozen waves, found no imaginary mode at its own wavevectors.", "The remaining notes are on the crystal's structure and ground state.", "In its magnetic order, a distortion strains the crystal by up to 1.9%, which is averaged out in the structure that is given."]}, "run_times": {"this_property": ["The learned potential PET-OMat, relaxation, and quasi-harmonic phonons in supercells (2-atom unit cell): 23 s on 4 vCPUs (Intel Xeon).", "The learned potential PET-OMAD, relaxation, and quasi-harmonic phonons in supercells (2-atom unit cell): 38 s on 4 vCPUs (AMD EPYC).", "The learned potential PET-MAD, relaxation, and quasi-harmonic phonons in supercells (2-atom unit cell): 49 s on 4 vCPUs (AMD EPYC).", "The learned potential PET-OMat, search for soft phonons and shears in small supercells, with nothing relaxed (4-atom unit cell, 18 irreducible q-points): 21 s on 4 vCPUs (AMD EPYC).", "The learned potential PET-MAD, search for soft phonons and shears in small supercells, with nothing relaxed (4-atom unit cell, 18 irreducible q-points): 24 s on 4 vCPUs (AMD EPYC).", "r²SCAN single point, 89 runs (spin-polarised): from 16 s (8 atoms, 1,152 k-points) to 75 s (16 atoms, 196 k-points) on 16 vCPUs, summing to 39 min.", "r²SCAN single point, 11 runs (spin-polarised): from 22 s (8 atoms, 1,152 k-points) to 48 s (4 atoms, 5,632 k-points) on 4 vCPUs (AMD EPYC), summing to 6.6 min.", "Together these used 11 vCPU-hours."]}}